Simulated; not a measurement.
{"formula": "Mg2IrAg", "space_group": "P4/mmm", "property": "electric field gradients and quadrupole couplings", "method": {"name": "r²SCAN", "program": "dft", "known_error": "These runs use's own PAW data, which differ from the ground state's."}, "notes": ["The gradients are for atoms at rest. Vzz is the tensor's principal value of largest size. A coupling is the size of eQVzz/h, for the isotope's tabulated quadrupole moment Q (Stone, IAEA, INDC(NDS)-0833, 2021).", "Spin–orbit coupling is left out, which can move the gradients at and beside Ir. In our tests it moved some heavy elements' by next to nothing, and Bi's in Bi₂Se₃ by over half."], "caution": "Some of these results are doubtful; see the notes after them.", "values": {"sites": {"Mg": {"Vzz_1e21_V_per_m2": 1.75, "asymmetry": 0.84, "isotope": "25Mg", "quadrupole_coupling_size_MHz": 8.42, "highest_NQR_line_MHz": 2.29}, "Ir": {"Vzz_1e21_V_per_m2": -17.0, "asymmetry": 0.0, "Vzz_axis": "along c", "isotope": "191Ir", "quadrupole_coupling_size_MHz": 335, "highest_NQR_line_MHz": 168}, "Ag": {"Vzz_1e21_V_per_m2": 9.83, "asymmetry": 0.0}}}, "structure": {"cell": {"a": 4.484, "c": 3.176}, "sites": [["Mg", "2e", 0, 0.5, 0.5], ["Ir", "1a", 0, 0, 0], ["Ag", "1c", 0.5, 0.5, 0]], "relaxed_in": "r²SCAN", "starting_structure": "a calculated one from the Open Quantum Materials Database"}, "ground_state": {"method": "r²SCAN", "program": "dft", "energy_above_hull_meV_per_atom": 13, "magnetic_order": "none"}, "notes_on_the_results": {"notes": ["By Löwdin's projections in the DFT code, Ir's d orbitals hold 8.68 electrons, and dxy + dx²−y² − (dxz + dyz)/2 − dz² is +0.08, with z along the axis of Vzz. These counts move charge from anions to cations, so they compare only between sites with like neighbours, and to about 0.03 electron. A positive imbalance makes Vzz more positive, but uneven p orbitals, which aren't counted, often outweigh it.", "The gradient at Ir is less sure than the known error says.", "At Mg and Ag, a coarser mesh of k-points may change the gradient by up to a quarter, or by 0.04 × 10²¹ V/m² where it is small.", "Where the asymmetry is near 1, Vzz's sign and axis say little.", "The remaining notes are on the crystal's structure and ground state.", "The crystal lies 13 meV per atom above another structure of this formula, one from OQMD in space group P4/mmm too but with its atoms arranged differently."]}, "run_times": {"this_property": ["r²SCAN single point with electric field gradients (4 atoms, 15,876 k-points): 97 s on 4 vCPUs (Intel Xeon).", "r²SCAN single point with electric field gradients on a coarser k-mesh as a check (4 atoms, 5,832 k-points): 45 s on 4 vCPUs (Intel Xeon).", "r²SCAN single point (4 atoms, 3,328 k-points): 37 s on 4 vCPUs (Intel Xeon).", "Together these used 12 vCPU-minutes."]}}